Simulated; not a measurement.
{"formula": "Ti6Rh7Ga16", "space_group": "Fm-3m", "property": "electron–phonon coupling and superconductivity", "method": {"name": "An attempt at harmonic phonons and their coupling to the electrons by linear response in r²SCAN, without spin–orbit coupling", "program": "dft", "known_error": "In our tests, several metals that have been made had an imaginary phonon in PBEsol, and of the 48 that didn't, three had one in r²SCAN."}, "structure": {"cell": {"a": 12.072}, "sites": [["Ti", "24e", 0.3112, 0, 0], ["Rh", "4a", 0, 0, 0], ["Rh", "24d", 0, 0.25, 0.25], ["Ga", "32f", 0.1226, 0.1226, 0.1226], ["Ga", "32f", 0.3494, 0.3494, 0.3494]], "relaxed_in": "r²SCAN", "starting_structure": "a calculated one from the Materials Project"}, "values": {"electron_phonon_coupling_lambda": null, "superconducting_temperature_K": null}, "ground_state": {"method": "r²SCAN", "program": "dft", "energy_above_hull_meV_per_atom": 64, "magnetic_order": "none"}, "notes_on_the_results": {"notes": ["No value is given. In r²SCAN it has an imaginary harmonic phonon, of 4.5i meV at Γ. The crystal may distort, or be held by its atoms' own motion, or the functional may be wrong. A mode this small can also come from too few k-points. Over the two modes of that frequency, Ti has 98% of the atoms' mean square displacement. Of the mean square motion between Ti and its nearest neighbours (Ga), 2% is along the bonds and the rest across them. The run stops at the first phonon past about 2.5i meV, so any that it hadn't reached may be more strongly imaginary."]}, "run_times": {"this_property": ["r²SCAN single point, 2 runs (29 atoms): 10 s (3×3×3 k-mesh) and 18 s (6×6×6 k-mesh) on 4 vCPUs.", "r²SCAN relaxation (29 atoms, 5×5×5 k-mesh, 2 steps): 8 s on 16 vCPUs (AMD EPYC).", "r²SCAN DFPT electron–phonon coupling with its ground state, Boltzmann resistivity and Eliashberg equations, stopped early after an imaginary phonon (29 atoms, 108 k-points, 4-point q-mesh): 21 min on 60 vCPUs (AMD EPYC).", "Together these used 21 vCPU-hours."]}}